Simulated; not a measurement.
{"formula": "Rb2NbBr2Cl4", "space_group": "I4/mmm", "property": "relaxed structure and formation energy", "method": {"name": "r²SCAN+rVV10", "program": "dft"}, "notes": ["A learned potential took the relaxation's first steps, and DFT finished it. No distortion of lower symmetry was looked for, except any that an order of spins or orbitals brings, so the crystal may be unstable against one.", "The hull is built from a list of measured and predicted phases of these elements, in the same method. Most of those were relaxed by a learned potential and then loosely by DFT, which in a few left the potential's cell as it was.", "In our tests the cohesive energies of 22 transition metals missed by 0.4 eV per atom on average, and a compound carries its elements' errors in proportion.", "The formation energy is relative to bcc Rb, bcc Nb, solid Br₂ and Cl₂ molecules.", "Our list of phases has no other structure of this formula, so none was compared.", "Without a U, the gap in r²SCAN+rVV10 of a compound with moments on an open d shell can be several times too narrow.", "r²SCAN+rVV10 can choose the wrong magnetic order, or give one to a crystal that really has none."], "caution": "Some of these results are doubtful; see the notes after them.", "values": {"formation_energy_eV_per_atom": -1.848, "energy_above_hull_meV_per_atom": 0, "cohesive_energy_eV_per_atom": 3.7, "band_gap_eV": 0.13, "gap_is_direct": false, "least_direct_gap_eV": 0.21, "density_g_per_cm3": 3.58, "volume_Å3_per_atom": 29.12, "magnetic_order": "ferromagnetic", "kind_of_order_is_decided_in_this_method": false, "net_moment_μB_per_formula_unit": 1.0, "dimensions_of_bonding": 3, "is_polar": false, "nearest_neighbours_Å": {"Nb–Cl": 2.41, "Nb–Br": 2.6, "Rb–Br": 3.55}, "neighbours": {"Rb": "4 Br at 3.55 Å and 8 Cl at 3.61 Å [RbBr₄Cl₈ cuboctahedron]", "Nb": "4 Cl at 2.41 Å and 2 Br at 2.60 Å [NbCl₄Br₂ octahedron]", "Br": "1 Nb at 2.60 Å and 4 Rb at 3.55 Å", "Cl": "1 Nb at 2.41 Å and 4 Rb at 3.61 Å"}, "lowest_mixture_of_other_formulas": [{"formula": "Rb2NbCl6", "space_group": "Fm-3m", "share_of_atoms": 0.667, "formation_energy_eV_per_atom": -2.006, "structure_is_from": "the Materials Project"}, {"formula": "Rb2NbBr6", "space_group": "I4/mmm", "share_of_atoms": 0.333, "formation_energy_eV_per_atom": -1.533, "structure_is_by_analogy": true}], "energy_above_that_mixture_meV_per_atom": 0}, "structure": {"cell": {"a": 7.109, "c": 10.372}, "sites": [["Rb", "4d", 0, 0.5, 0.25], ["Nb", "2a", 0, 0, 0], ["Br", "4e", 0, 0, 0.2505], ["Cl", "8h", 0.2397, 0.2397, 0]], "relaxed_in": "r²SCAN+rVV10", "before_relaxation": {"source": "a calculated one from the Alexandria database", "space_group": "I4/mmm", "cell": {"a": 7.395, "c": 10.71}, "sites": [["Rb", "4d", 0, 0.5, 0.25], ["Nb", "2a", 0, 0, 0], ["Br", "4e", 0, 0, 0.2446], ["Cl", "8h", 0.2324, 0.2324, 0]]}}, "notes_on_the_results": {"notes": ["The magnetic order is undecided, since the lowest states are too close to rank with confidence.", "A distortion to a lower symmetry strains the crystal by up to 0.4% and shifts atoms by up to 0.01 Å, which is averaged out in the structure that is given.", "The band gap is indirect, from the zone-boundary point k = (0, 0, 1) to Γ. Both edges of the gap belong to the majority spin. The least direct gap within one spin lies at the zone-boundary point k = (0, 0, 1). Here k is in the reciprocal axes of the conventional cell."], "on_the_method": {"known_error": "On compounds with a large volume per atom in our tests, it missed measured formation enthalpies by 0.06 eV per atom and volumes by 1.7% on average. Its competing phases and elements may have used any of our builds. Put on one zero, their energies agreed within 0.13 meV per atom in nine of ten, but about one magnetic run in fifty ended in another state."}}, "run_times": {"relaxation_and_ground_state": ["The learned potential PET-MAD, first guess at the structure, which DFT may not use (9 atoms): 12 s on 4 vCPUs (AMD EPYC).", "r²SCAN+rVV10 single point, 7 runs (9 atoms): from 8 s (75 k-points, light settings) to 17 s (4×4×4 k-mesh, spin-polarised, light settings) on 4 vCPUs (Intel Xeon), summing to 93 s.", "r²SCAN+rVV10 single point, 10 runs (spin-polarised): from 6 s (9 atoms, 7×7×7 k-mesh) to 31 s (18 atoms, 72 k-points) on 16 vCPUs, summing to 2.1 min.", "r²SCAN+rVV10 relaxation, 5 runs (spin-polarised): from 9 s (9 atoms, 5×5×5 k-mesh, 5 steps) to 22 s (18 atoms, 32 k-points, 5 steps) on 16 vCPUs, summing to 78 s.", "r²SCAN+rVV10 single point, 2 runs (spin-polarised, light settings): 16 s (9 atoms, 4×4×4 k-mesh) and 26 s (18 atoms, 32 k-points) on 4 vCPUs (Intel Xeon).", "r²SCAN+rVV10 single point with band energies, 2 runs (9 atoms, 144 k-points, spin-polarised): 15 s (bands at 8 k-points) and 26 s (bands at 95 k-points) on 16 vCPUs (Intel Xeon).", "Together these used 76 vCPU-minutes."]}}